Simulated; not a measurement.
{"formula": "SrAlH4I", "space_group": "C2/m", "property": "electric field gradients and quadrupole couplings", "method": {"name": "r²SCAN", "program": "dft", "known_error": "In our tests on 74 crystals, 83 quadrupole couplings of various elements lay typically 10% from the measured ones, and within 25% four times in five, though small ones can be far off."}, "notes": ["The gradients are for atoms at rest. Vzz is the tensor's principal value of largest size. A coupling is the size of eQVzz/h, for the isotope's tabulated quadrupole moment Q (Stone, IAEA, INDC(NDS)-0833, 2021). A site's number counts its element's sites in the structure's order.", "Spin–orbit coupling is left out, which can move the gradients at and beside I. In our tests it moved some heavy elements' by next to nothing, and Bi's in Bi₂Se₃ by over half.", "Our tests had no ²H.", "The remaining notes are on the crystal's structure and ground state.", "The gap in r²SCAN is typically 20 to 30% too narrow, by our tests."], "caution": "Some of these results are doubtful; see the notes after them.", "values": {"sites": {"Sr": {"Vzz_1e21_V_per_m2": -0.99, "asymmetry": 0.87, "isotope": "87Sr", "quadrupole_coupling_size_MHz": 7.28, "highest_NQR_line_MHz": 1.13}, "Al": {"Vzz_1e21_V_per_m2": 1.94, "asymmetry": 0.42, "isotope": "27Al", "quadrupole_coupling_size_MHz": 6.89, "highest_NQR_line_MHz": 2.0}, "H1": {"Vzz_1e21_V_per_m2": 1.23, "asymmetry": 0.05, "isotope": "2H", "quadrupole_coupling_size_MHz": 0.085, "highest_NQR_line_MHz": 0.065}, "H2": {"Vzz_1e21_V_per_m2": 1.22, "asymmetry": 0.03, "isotope": "2H", "quadrupole_coupling_size_MHz": 0.084, "highest_NQR_line_MHz": 0.064}, "H3": {"Vzz_1e21_V_per_m2": 0.86, "asymmetry": 0.21, "isotope": "2H", "quadrupole_coupling_size_MHz": 0.06, "highest_NQR_line_MHz": 0.048}, "I": {"Vzz_1e21_V_per_m2": -8.0, "asymmetry": 0.36, "Vzz_axis": "towards a neighbouring Al", "isotope": "127I", "quadrupole_coupling_size_MHz": 133, "highest_NQR_line_MHz": 39.0}}}, "structure": {"cell": {"a": 12.801, "b": 6.18, "c": 6.507, "beta": 89.72}, "sites": [["Sr", "4i", 0.2193, 0, 0.2711], ["Al", "4i", 0.088, 0, 0.7238], ["H", "4i", 0.0353, 0, 0.3219], ["H", "4i", 0.1106, 0, 0.9647], ["H", "8j", 0.1465, 0.2048, 0.6074], ["I", "4i", 0.3648, 0, 0.8418]], "relaxed_in": "r²SCAN", "starting_structure": "a calculated one from the Alexandria database"}, "ground_state": {"method": "r²SCAN", "program": "dft", "energy_above_hull_meV_per_atom": 34, "magnetic_order": "none"}, "notes_on_the_results": {"notes": ["By Löwdin's projections, I's p orbital along the axis of Vzz holds 1.81 electrons, and the two across it 1.76 each on average. These counts move charge from anions to cations, so they compare only between sites with like neighbours, and to about 0.03 electron. In our tests an imbalance of under 0.2 electron followed the gradient poorly.", "Where the asymmetry is near 1, Vzz's sign and axis say little."]}, "run_times": {"this_property": ["r²SCAN single point with electric field gradients (14 atoms, 144 k-points): 16 s on 4 vCPUs (Intel Xeon).", "r²SCAN single point (14 atoms, 144 k-points): 10 s on 4 vCPUs (AMD EPYC).", "Together these used 1.7 vCPU-minutes."]}}